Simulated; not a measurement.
{"formula": "IrNb3S8", "space_group": "C2/m", "property": "band gap", "method": {"name": "HSE06, without phonons or spin–orbit coupling, but for the values that name the coupling", "program": "dft", "known_error": "In our tests HSE06 closed several narrow gaps, of up to 0.3 eV, and an optical one of 0.75 eV. A zero can also be false where the real crystal has a lower symmetry."}, "notes": ["The calculation keeps the crystal's symmetry, so it could miss a gap that needs orbitals or charges to order, or atoms to pair."], "caution": "The crystal's structure or ground state is in some doubt; see the notes after the results.", "values": {"band_gap_eV": 0.0, "band_gap_with_spin_orbit_eV": 0.0}, "structure": {"cell": {"a": 11.604, "b": 6.709, "c": 8.301, "beta": 134.42}, "sites": [["Ir", "2a", 0, 0, 0], ["Nb", "2b", 0, 0.5, 0], ["Nb", "4e", 0.25, 0.25, 0], ["S", "4i", 0.0346, 0, 0.7442], ["S", "4i", 0.4613, 0, 0.2563], ["S", "8j", 0.2087, 0.244, 0.2545]], "relaxed_in": "r²SCAN+rVV10", "starting_structure": "a calculated one from the Materials Project"}, "ground_state": {"method": "r²SCAN+rVV10", "program": "dft", "energy_above_hull_meV_per_atom": 101, "band_gap_eV": 0.0, "band_gap_with_spin_orbit_eV": 0.0, "magnetic_order": "none"}, "notes_on_the_results": {"notes": ["When HSE06 is made self-consistent with spin–orbit coupling, there is still no gap.", "The remaining notes are on the crystal's structure and ground state.", "Another structure of this formula, one built by analogy in space group Cc, lies 47 meV per atom below the crystal."]}, "run_times": {"this_property": ["HSE06 single point with band energies (12 atoms, 4×4×4 k-mesh, bands at 7 k-points): 43 s on 16 vCPUs (Intel Xeon).", "HSE06 single point (12 atoms, 4×4×4 k-mesh): 36 s on 16 vCPUs (Intel Xeon).", "r²SCAN+SOC single point with band energies (12 atoms, 5×5×5 k-mesh, with a search for the band edges over many further k-points): 41 s on 16 vCPUs (Intel Xeon).", "HSE06+SOC single point with band energies (12 atoms, 4×4×4 k-mesh, bands at 3 k-points): 3.2 min on 32 vCPUs (Intel Xeon).", "r²SCAN single point (12 atoms, 45 k-points): 8 s on 4 vCPUs (Intel Xeon).", "r²SCAN single point (12 atoms, 360 k-points): 18 s on 16 vCPUs (Intel Xeon).", "r²SCAN single point with band energies (12 atoms, 192 k-points, bands at 282 k-points): 25 s on 16 vCPUs (Intel Xeon).", "Together these used 2.5 vCPU-hours."]}}